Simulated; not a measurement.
{"series": "Permittivity and gap: perovskite SrMO₃ with 1 Y for M and 1 Ta for M in 8 formula units, in the lowest arrangement found, stress-free", "what_changes": "M", "about": "These values are gathered from the members' own records, and the series may have further members that aren't given here. A pair of members is compared in the methods that have both. The methods disagree on it if two put it in opposite orders, each by more than any stated margin, and it's otherwise too close to tell if one is within that margin. Signs are counted likewise. A percentage is null where the mean size is within the margin. Agreement between methods doesn't show that they're right.", "quantities": [{"quantity": "1000 over the mean static permittivity", "methods_and_checks": [{"for": ["Hf", "Zr"], "about": "DFT in VASP at 0 K, in small ordered cells, from structures that the learned potential PET-MAD proposed. Each functional has its own relaxations. A ferroelectric cell's permittivity is that of one frozen domain. So a dopant or strain that makes it more polar can lower it here, and yet raise it at room temperature, by bringing the Curie point nearer. No such permittivity has a check against measurements. Of the checks against measurements that bear on such cells, r²SCAN+rVV10 passed 2 and missed 1, as the members' records say. It missed the check of changes with doping and alloying. A doped cell is one arrangement in one shape of cell, either of which can decide the sign of a change."}, {"for": ["Ti"], "about": "DFT in VASP at 0 K, in small ordered cells, from structures that the learned potential PET-MAD proposed. Each functional has its own relaxations. A ferroelectric cell's permittivity is that of one frozen domain. So a dopant or strain that makes it more polar can lower it here, and yet raise it at room temperature, by bringing the Curie point nearer. No such permittivity has a check against measurements. Of the checks against measurements that bear on such cells, r²SCAN+rVV10 passed 2 and missed 3, as the members' records say. It missed the check of changes with doping and alloying. A doped cell is one arrangement in one shape of cell, either of which can decide the sign of a change. Undoped SrTiO₃ is slightly ferroelectric here in r²SCAN+rVV10 and PBEsol, but not in the LDA, so a change that undoes this can raise its permittivity. The real crystal isn't polar even when cold, because of its ions' quantum motion, which is left out here."}], "members": [{"member": "Hf", "note": "As the cell repeats, its added Ta and Y atoms form endless rows of sites under 4 Å apart.", "r²SCAN+rVV10": 30.4, "PBEsol": 27.5, "LDA": 30.5}, {"member": "Ti", "note": "As the cell repeats, its added Ta and Y atoms form endless rows of sites under 4 Å apart. By formal charges, its ions' shifts give a polarisation in µC/cm² of 21.3 in r²SCAN+rVV10, 23.9 in PBEsol and 20.7 in the LDA. Its own record lists a doubt.", "r²SCAN+rVV10": 14.7, "PBEsol": 17.0, "LDA": 14.6}, {"member": "Zr", "note": "As the cell repeats, its added Ta and Y atoms form endless rows of sites under 4 Å apart.", "r²SCAN+rVV10": 25.4, "PBEsol": 23.0, "LDA": 27.1}], "agreement": {"margin": 0.4, "all methods": {"on_each_member's_sign": {"agree": 3, "disagree": 0}, "on_each_pair's_order": {"agree": 3, "disagree": 0}}, "PBEsol against r²SCAN+rVV10": {"on_each_member's_sign": {"agree": 3, "disagree": 0}, "on_each_pair's_order": {"agree": 3, "disagree": 0}, "mean_difference": -1.0, "mean_absolute_difference_as_percent_of_the_mean_size": 10.8, "mean_absolute_difference_in_changes_between_members_as_percent_of_their_mean_size": 33.1}, "LDA against r²SCAN+rVV10": {"on_each_member's_sign": {"agree": 3, "disagree": 0}, "on_each_pair's_order": {"agree": 3, "disagree": 0}, "mean_difference": 0.567, "mean_absolute_difference_as_percent_of_the_mean_size": 2.7, "mean_absolute_difference_in_changes_between_members_as_percent_of_their_mean_size": 11.5}}}, {"quantity": "the permittivity between fields of ±1 MV/cm along the most polarisable axis", "methods_and_checks": [{"for": ["Hf", "Zr"], "about": "DFT in VASP at 0 K, in small ordered cells, from structures that the learned potential PET-MAD proposed. Each functional has its own relaxations. For such cells it has no check against measurements. A doped cell is one arrangement in one shape of cell, either of which can decide the sign of a change."}, {"for": ["Ti"], "about": "DFT in VASP at 0 K, in small ordered cells, from structures that the learned potential PET-MAD proposed. Each functional has its own relaxations. Of the checks against measurements that bear on such cells, r²SCAN+rVV10 passed none and missed 1, as the members' records say. A doped cell is one arrangement in one shape of cell, either of which can decide the sign of a change."}], "members": [{"member": "Hf", "note": "As the cell repeats, its added Ta and Y atoms form endless rows of sites under 4 Å apart.", "r²SCAN+rVV10": 36.3, "PBEsol": 40.9, "LDA": 36.8}, {"member": "Ti", "note": "As the cell repeats, its added Ta and Y atoms form endless rows of sites under 4 Å apart. The field switches it in every functional. Its own record lists a doubt.", "r²SCAN+rVV10": 218.0, "PBEsol": 235.0, "LDA": 222.0}, {"member": "Zr", "note": "As the cell repeats, its added Ta and Y atoms form endless rows of sites under 4 Å apart.", "r²SCAN+rVV10": 44.2, "PBEsol": 50.0, "LDA": 41.8}], "agreement": {"margin": 6.5, "all methods": {"on_each_member's_sign": {"agree": 3, "disagree": 0}, "on_each_pair's_order": {"agree": 2, "disagree": 0, "too_close_to_tell": 1}}, "PBEsol against r²SCAN+rVV10": {"on_each_member's_sign": {"agree": 3, "disagree": 0}, "on_each_pair's_order": {"agree": 3, "disagree": 0}, "mean_difference": 9.13, "mean_absolute_difference_as_percent_of_the_mean_size": 9.2, "mean_absolute_difference_in_changes_between_members_as_percent_of_their_mean_size": 6.8}, "LDA against r²SCAN+rVV10": {"on_each_member's_sign": {"agree": 3, "disagree": 0}, "on_each_pair's_order": {"agree": 2, "disagree": 0, "too_close_to_tell": 1}, "mean_difference": 0.7, "mean_absolute_difference_as_percent_of_the_mean_size": 2.3, "mean_absolute_difference_in_changes_between_members_as_percent_of_their_mean_size": 3.5}}}, {"quantity": "the gap, in eV", "methods_and_checks": ["DFT in VASP at 0 K, in small ordered cells, from structures that the learned potential PET-MAD proposed. Each functional has its own relaxations, but for the hybrids and any G₀W₀, which are on the r²SCAN+rVV10 structures. Of the checks against measurements that bear on such cells, HSE06 passed 1 and missed none, as the members' records say. A doped cell is one arrangement in one shape of cell, either of which can decide the sign of a change."], "members": [{"member": "Hf", "note": "As the cell repeats, its added Ta and Y atoms form endless rows of sites under 4 Å apart.", "r²SCAN+rVV10": 3.82, "PBEsol": 3.31, "LDA": 3.24, "HSE06": 4.92, "dielectric-dependent hybrid": 5.44}, {"member": "Ti", "note": "As the cell repeats, its added Ta and Y atoms form endless rows of sites under 4 Å apart. Its own record lists a doubt.", "r²SCAN+rVV10": 2.51, "PBEsol": 2.19, "LDA": 2.1, "HSE06": 3.64, "dielectric-dependent hybrid": 3.8}, {"member": "Zr", "note": "As the cell repeats, its added Ta and Y atoms form endless rows of sites under 4 Å apart.", "r²SCAN+rVV10": 3.65, "PBEsol": 3.13, "LDA": 3.09, "HSE06": 4.75, "dielectric-dependent hybrid": 5.19}], "agreement": {"margin": 0.02, "all methods": {"on_each_member's_sign": {"agree": 3, "disagree": 0}, "on_each_pair's_order": {"agree": 3, "disagree": 0}}, "PBEsol against r²SCAN+rVV10": {"on_each_member's_sign": {"agree": 3, "disagree": 0}, "on_each_pair's_order": {"agree": 3, "disagree": 0}, "mean_difference": -0.45, "mean_absolute_difference_as_percent_of_the_mean_size": 13.5, "mean_absolute_difference_in_changes_between_members_as_percent_of_their_mean_size": 15.3}, "LDA against r²SCAN+rVV10": {"on_each_member's_sign": {"agree": 3, "disagree": 0}, "on_each_pair's_order": {"agree": 3, "disagree": 0}, "mean_difference": -0.517, "mean_absolute_difference_as_percent_of_the_mean_size": 15.5, "mean_absolute_difference_in_changes_between_members_as_percent_of_their_mean_size": 13.0}, "HSE06 against r²SCAN+rVV10": {"on_each_member's_sign": {"agree": 3, "disagree": 0}, "on_each_pair's_order": {"agree": 3, "disagree": 0}, "mean_difference": 1.11, "mean_absolute_difference_as_percent_of_the_mean_size": 33.4, "mean_absolute_difference_in_changes_between_members_as_percent_of_their_mean_size": 2.3}, "dielectric-dependent hybrid against r²SCAN+rVV10": {"on_each_member's_sign": {"agree": 3, "disagree": 0}, "on_each_pair's_order": {"agree": 3, "disagree": 0}, "mean_difference": 1.48, "mean_absolute_difference_as_percent_of_the_mean_size": 44.6, "mean_absolute_difference_in_changes_between_members_as_percent_of_their_mean_size": 25.2}}}]}